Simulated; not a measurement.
{"formula": "RbKFe2S4", "space_group": "C2", "property": "magnetic ground state among collinear orders", "method": {"name": "r²SCAN+rVV10", "program": "dft", "known_error": "On insulators without a U in our tests, it told rightly whether a magnet has a net moment or is an antiferromagnet in 124 of 135, missed measured ordered moments by 0.4 μB on average, and gave an order to 9 of 22 that really have none. Its competing phases and elements may have used any of our builds. Put on one zero, their energies agreed within 0.13 meV per atom in nine of ten, but about one magnetic run in fifty ended in another state."}, "notes": ["The moments are spins alone, and a site's is that within a sphere whose radius is about 0.4 of its atom's shortest bond.", "A label such as Fe1 counts that element's sites, in the structure's order.", "Without a U, the gap in r²SCAN+rVV10 of a compound with moments on an open d shell can be several times too narrow."], "caution": "Some of these results are doubtful; see the notes after them.", "values": {"magnetic_order": "ferrimagnetic", "kind_of_order_is_decided_in_this_method": true, "net_moment_μB_per_formula_unit": 0.0, "site_moments_μB": {"Fe1": 3.23, "Fe2": -3.23}, "list_of_orders": [{"order": "the ground state's order (spins opposed in all of the Fe1–Fe2 pairs at 2.71 Å, all at 6.50 Å and all at 6.64 Å)", "energy_meV_per_magnetic_atom": -579}, {"order": "spins opposed in all of the Fe1–Fe2 pairs at 2.71 Å, all at 6.50 Å and none at 6.64 Å", "energy_meV_per_magnetic_atom": -577}, {"order": "spins opposed in all of the Fe1–Fe2 pairs at 2.71 Å, none at 6.50 Å and half at 6.64 Å", "energy_meV_per_magnetic_atom": -569}, {"order": "spins opposed in half of the Fe1–Fe2 pairs at 2.71 Å, half at 6.50 Å and all at 6.64 Å", "energy_meV_per_magnetic_atom": -209}, {"order": "parallel spins", "energy_meV_per_magnetic_atom": 0}]}, "structure": {"cell": {"a": 7.055, "b": 11.414, "c": 5.419, "beta": 112.82}, "sites": [["Rb", "2a", 0, 0, 0], ["K", "2b", 0, 0.2858, 0.5], ["Fe", "2a", 0, 0.6415, 0], ["Fe", "2b", 0, 0.6477, 0.5], ["S", "4c", 0.192, 0.5354, 0.3522], ["S", "4c", 0.1965, 0.752, 0.8543]], "relaxed_in": "r²SCAN+rVV10", "starting_structure": "a calculated one from the Open Quantum Materials Database"}, "ground_state": {"method": "r²SCAN+rVV10", "program": "dft", "energy_above_hull_meV_per_atom": 3}, "notes_on_the_results": {"notes": ["By their coarse meshes of k-points, the list's energies can be several meV off.", "Its opposed Fe moments are equal, as in an antiferromagnet, and it counts as ferrimagnetic only because no symmetry relates their sites. Spins are opposed in all of the Fe1–Fe2 pairs at 2.71 Å.", "This is the lowest state found from 21 collinear starts. The list's distances and energies, per Fe, are from rougher runs with fewer k-points, on one structure close to the final one. With the two compared states relaxed and with the full k-points, this state lies 561 meV per Fe below parallel spins. The list leaves out further states, from +114 up. In the list, the state at 0 is a metal.", "Parallel spins stay a metal, where this order has a gap. They may have missed a filling of the orbitals that would give them one too, so the difference between the two may not be a coupling of the spins."]}}